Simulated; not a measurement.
{"formula": "MgAlF5", "space_group": "P2_12_12_1", "property": "spin–orbit splittings at the band edges", "method": {"name": "r²SCAN with spin–orbit coupling", "program": "dft", "known_error": "In our tests on 11 semiconductors with no atom heavier than tellurium, r²SCAN's split-off energies were typically 5% under the measured ones (in Carrier and Wei, arXiv:cond-mat/0403409), while its gaps are usually too narrow, and its spin splittings have had only one test against measurement (Sakano et al., arXiv:1205.3005)."}, "notes": ["The bands, and so the gap, were made self-consistent with spin–orbit coupling, with no atom moved.", "Coordinates of k are in the reciprocal axes of the conventional cell.", "The remaining notes are on the crystal's structure and ground state.", "The gap of a halide in r²SCAN is typically 25 to 35% too narrow, by our tests."], "caution": "The crystal's structure or ground state is in some doubt; see the notes after the results.", "structure": {"cell": {"a": 4.617, "b": 5.283, "c": 12.122}, "sites": [["Mg", "4a", 0.2298, 0.1564, 0.3848], ["Al", "4a", 0.2309, 0.8492, 0.6048], ["F", "4a", 0.0483, 0.8337, 0.4562], ["F", "4a", 0.0683, 0.5601, 0.6349], ["F", "4a", 0.0714, 0.5328, 0.8612], ["F", "4a", 0.1011, 0.1205, 0.2338], ["F", "4a", 0.102, 0.8644, 0.0487]], "relaxed_in": "r²SCAN", "starting_structure": "a guess, made by putting other elements into another crystal's structure, and relaxing or resizing it with learned potentials"}, "values": {"r²SCAN_gap_without_the_coupling_eV": 8.33, "r²SCAN_gap_with_the_coupling_eV": 8.33, "valence_top_at": "near k = (0, 0.08, 0)", "conduction_bottom_at": "Γ", "valence_spin_splitting_meV": 5, "valence_spin_splitting_coefficient_α_eV_Å": "under 0.05", "conduction_spin_splitting_meV": 0, "conduction_spin_splitting_coefficient_α_eV_Å": "under 0.05"}, "ground_state": {"method": "r²SCAN", "program": "dft", "energy_above_hull_meV_per_atom": 53, "magnetic_order": "none"}, "notes_on_the_results": {"notes": ["Without the coupling, neither edge is a threefold level that lies clear of the other bands, so no split-off energy is given.", "Spins at the valence edge: the band's two branches lie 5.0 meV apart. The edge lies 0.099 Å⁻¹ from Γ, where time reversal makes them meet, and 1.5 meV higher than the band there. Near Γ they have no splitting that is linear in k, or one with a coefficient under 0.05 eV Å. The fit gives about 0.029, which is too small to be resolved here.", "Spins at the conduction edge: the band's two branches lie within 1 meV of each other. Near Γ they have no splitting that is linear in k, or one with a coefficient under 0.05 eV Å.", "The remaining notes are on the crystal's structure and ground state.", "Another structure of this formula, one built by analogy in space group C2/c, lies 16 meV per atom below the crystal."]}, "run_times": {"this_property": ["r²SCAN+SOC single point with band energies (28 atoms, 32 k-points, with a search for the band edges over many further k-points): 2.2 min on 16 vCPUs (Intel Xeon)."]}}